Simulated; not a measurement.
{"formula": "EuLuAgTe3", "space_group": "Cmcm", "property": "magnetic ground state among collinear orders", "method": {"name": "r²SCAN+rVV10", "program": "dft", "known_error": "On compounds whose moments are Eu's in our tests, it told rightly whether a magnet has a net moment or is an antiferromagnet in 40 of 65, gave a net moment to 25 of the 51 antiferromagnets, and gave moments to all 6 that have no magnetic order. Its competing phases and elements may have used any of our builds. Put on one zero, their energies agreed within 0.13 meV per atom in nine of ten, but about one magnetic run in fifty ended in another state."}, "notes": ["The moments are spins alone, and a site's is that within a sphere whose radius is about 0.4 of its atom's shortest bond.", "The values with spin–orbit coupling rest on a further run, with no atom moved and the spins started along c. All the others leave it out.", "r²SCAN can make the volume of a compound of divalent Eu 5% too small.", "r²SCAN puts europium's filled 4f states too high, so the real gap may be much wider than r²SCAN's.", "The ground state's two gaps alone don't show whether spin–orbit coupling has inverted the bands.", "With spin–orbit coupling a gap in r²SCAN+rVV10 is usually too narrow, unless the bands are inverted, so it needn't be nearer the real one than the gap without."], "caution": "Some of these results are doubtful; see the notes after them.", "values": {"magnetic_order": "ferromagnetic", "kind_of_order_is_decided_in_this_method": false, "net_moment_μB_per_formula_unit": 7.0, "magnetisation_T": 0.47, "site_moments_μB": {"Eu": 6.93}, "with_spin_orbit": {"sizes_of_spin_moments_μB": {"Eu": 6.9}, "net_spin_moment_μB_per_formula_unit": 6.98}, "without_it_on_the_same_k_points": {"sizes_of_spin_moments_μB": {"Eu": 6.93}, "net_spin_moment_μB_per_formula_unit": 7.0}, "list_of_orders": [{"order": "parallel spins", "energy_meV_per_magnetic_atom": 0}, {"order": "spins opposed in none of the Eu–Eu pairs at 4.34 Å, half at 6.00 Å and none at 7.53 Å", "energy_meV_per_magnetic_atom": 0.7}, {"order": "spins opposed in none of the Eu–Eu pairs at 4.34 Å, none at 6.00 Å and all at 7.53 Å", "energy_meV_per_magnetic_atom": 0.8}, {"order": "spins opposed in none of the Eu–Eu pairs at 4.34 Å, half at 6.00 Å and all at 7.53 Å", "energy_meV_per_magnetic_atom": 1.3}, {"order": "spins opposed in all of the Eu–Eu pairs at 4.34 Å, half at 6.00 Å and half at 7.53 Å", "energy_meV_per_magnetic_atom": 3.8}]}, "structure": {"cell": {"a": 4.337, "b": 14.429, "c": 11.165}, "sites": [["Ag", "4c", 0, 0.471, 0.25], ["Eu", "4c", 0, 0.7623, 0.25], ["Lu", "4a", 0, 0, 0], ["Te", "4c", 0, 0.0914, 0.25], ["Te", "8f", 0, 0.3567, 0.0524]], "relaxed_in": "r²SCAN+rVV10", "starting_structure": "a calculated one from the Open Quantum Materials Database"}, "ground_state": {"method": "r²SCAN+rVV10", "program": "dft", "energy_above_hull_meV_per_atom": 27}, "notes_on_the_results": {"notes": ["By their coarse meshes of k-points, the list's energies can be several meV off.", "The crystal lies 27 meV per atom above another structure of this formula, one from OQMD in space group Pnma.", "The magnetic order is undecided, since the lowest states are too close to rank with confidence. One of them has opposed spins and no net moment, and the values are for another.", "This is the lowest state found from seven collinear starts. The list's distances and energies, per Eu, are from rougher runs with fewer k-points, on the structure relaxed from parallel spins. With the full k-points, and relaxed only where that promised a gain, the best other state lies 0.7 meV per Eu higher. The gap depends on the order: in r²SCAN+rVV10 and on the same k-points, another state, with opposed spins and no net moment, has a gap that is 0.06 eV wider. The list leaves out further states, from +1.4 up."]}}